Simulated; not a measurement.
{"formula": "SrAu6In4", "space_group": "P-6", "property": "electric field gradients and quadrupole couplings", "method": {"name": "r²SCAN", "program": "dft", "known_error": "These runs use's own PAW data, which differ from the ground state's."}, "notes": ["The gradients are for atoms at rest. Vzz is the tensor's principal value of largest size. A coupling is the size of eQVzz/h, for the isotope's tabulated quadrupole moment Q (Stone, IAEA, INDC(NDS)-0833, 2021). A site's number counts its element's sites in the structure's order.", "Spin–orbit coupling is left out, which can move the gradients at and beside Au and In. In our tests it moved some heavy elements' by next to nothing, and Bi's in Bi₂Se₃ by over half.", "At Sr, In1 and In2, a coarser mesh of k-points may change the gradient by up to a quarter, or by 0.04 × 10²¹ V/m² where it is small."], "caution": "Some of these results are doubtful; see the notes after them.", "values": {"sites": {"Sr": {"Vzz_1e21_V_per_m2": 0.88, "asymmetry": 0.0, "isotope": "87Sr", "quadrupole_coupling_size_MHz": 6.5, "highest_NQR_line_MHz": 1.08}, "Au1": {"Vzz_1e21_V_per_m2": 12.7, "asymmetry": 0.14, "Vzz_axis": "at right angles to c", "isotope": "197Au", "quadrupole_coupling_size_MHz": 168, "highest_NQR_line_MHz": 84.2}, "Au2": {"Vzz_1e21_V_per_m2": 12.2, "asymmetry": 0.01, "Vzz_axis": "at right angles to c", "isotope": "197Au", "quadrupole_coupling_size_MHz": 161, "highest_NQR_line_MHz": 80.4}, "In1": {"Vzz_1e21_V_per_m2": -4.32, "asymmetry": 0.0, "isotope": "115In", "quadrupole_coupling_size_MHz": 80.7, "highest_NQR_line_MHz": 13.4}, "In2": {"Vzz_1e21_V_per_m2": -5.25, "asymmetry": 0.76, "isotope": "115In", "quadrupole_coupling_size_MHz": 98.0, "highest_NQR_line_MHz": 15.5}}}, "structure": {"cell": {"a": 7.885, "c": 4.509}, "sites": [["Sr", "1a", 0, 0, 0], ["Au", "3j", 0.4711, 0.1013, 0], ["Au", "3k", 0.1292, 0.3914, 0.5], ["In", "1c", "1/3", "2/3", 0], ["In", "3k", 0.404, 0.2871, 0.5]], "relaxed_in": "r²SCAN", "starting_structure": "a calculated one from the Alexandria database"}, "ground_state": {"method": "r²SCAN", "program": "dft", "energy_above_hull_meV_per_atom": 34, "magnetic_order": "none"}, "notes_on_the_results": {"notes": ["At Au1, a coarser mesh of k-points changes the gradient by 6%.", "At Au2, a coarser mesh of k-points changes the gradient by 6%.", "By Löwdin's projections in the DFT code, Au1's d orbitals hold 9.68 electrons, and dxy + dx²−y² − (dxz + dyz)/2 − dz² is −0.01, with z along the axis of Vzz; Au2's d orbitals hold 9.68 electrons, and dxy + dx²−y² − (dxz + dyz)/2 − dz² is −0.01, with z along the axis of Vzz. These counts move charge from anions to cations, so they compare only between sites with like neighbours, and to about 0.03 electron. A positive imbalance makes Vzz more positive, but uneven p orbitals, which aren't counted, often outweigh it.", "The gradient at Au1 and Au2 is less sure than the known error says. Those of linear gold(I) were 11 to 38% too small, and those of square-planar gold(III) up to 1.9 mm/s off, most of all where the measured one is near zero."]}, "run_times": {"this_property": ["r²SCAN single point with electric field gradients (11 atoms, 896 k-points): 1.9 min on 4 vCPUs (Intel Xeon).", "r²SCAN single point with electric field gradients on a coarser k-mesh as a check (11 atoms, 539 k-points): 38 s on 4 vCPUs (Intel Xeon).", "r²SCAN single point (11 atoms, 539 k-points): 57 s on 4 vCPUs (AMD EPYC).", "Together these used 14 vCPU-minutes."]}}